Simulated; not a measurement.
{"formula": "Rb(NH3)2Br", "space_group": "C2/c", "property": "band gap", "method": {"name": "HSE06, without phonons or spin–orbit coupling, but for the values that name the coupling", "program": "dft"}, "caution": "The crystal's structure or ground state is in some doubt; see the notes after the results.", "values": {"band_gap_eV": 5.38, "gap_type": "direct", "valence_top_at": "Γ", "conduction_bottom_at": "Γ", "least_direct_gap_eV": 5.38, "band_gap_with_spin_orbit_eV": 5.3}, "structure": {"cell": {"a": 11.295, "b": 8.3, "c": 7.039, "beta": 127}, "sites": [["Rb", "4e", 0, 0.2097, 0.25], ["N", "8f", 0.2068, 0.4512, 0.26], ["H", "8f", 0.1215, 0.4468, 0.0831], ["H", "8f", 0.2139, 0.4339, 0.8162], ["H", "8f", 0.2024, 0.0691, 0.7353], ["Br", "4e", 0, 0.7994, 0.25]], "relaxed_in": "r²SCAN+rVV10", "starting_structure": "a calculated one from the Alexandria database"}, "ground_state": {"method": "r²SCAN+rVV10", "program": "dft", "energy_above_hull_meV_per_atom": 16, "band_gap_eV": 4.64, "magnetic_order": "none"}, "notes_on_the_results": {"notes": ["The gap with spin–orbit coupling is HSE06's, less the 0.08 eV that the coupling takes from the gap in r²SCAN on this structure.", "The remaining notes are on the crystal's structure and ground state.", "The crystal's relaxation moved far from the starting structure.", "The crystal's strongest bonds, judged by their lengths, formed chains before its relaxation, and now form a three-dimensional network."], "on_the_method": {"known_error": "In our tests on ten ionic halides to which it gave 4 to 6 eV, HSE06 was 1.1 to 2.6 eV narrower than the measured band gap."}}, "run_times": {"this_property": ["HSE06 single point with band energies (20 atoms, 3×3×3 k-mesh, bands at 5 k-points): 11 s on 16 vCPUs (Intel Xeon).", "r²SCAN single point (20 atoms, 36 k-points): 9 s on 4 vCPUs (Intel Xeon).", "r²SCAN single point (20 atoms, 144 k-points): 6 s on 16 vCPUs (Intel Xeon).", "r²SCAN single point with band energies (20 atoms, 36 k-points, bands at 68 k-points): 6 s on 16 vCPUs (AMD EPYC).", "r²SCAN single point with band energies (20 atoms, 36 k-points, bands at 5 k-points): 9 s on 4 vCPUs (Intel Xeon).", "r²SCAN+SOC single point with band energies (20 atoms, 36 k-points, with a search for the band edges over many further k-points): 16 s on 16 vCPUs (Intel Xeon).", "Together these used 12 vCPU-minutes.", "Of these, the runs added for a study of the band edges with spin–orbit coupling (methods run: r²SCAN, r²SCAN+SOC) used 8.7 vCPU-minutes.", "A calculation may also rest on runs that weren't added for it."]}}